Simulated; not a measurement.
{"material": "amorphous Ge₃₉Te₃₂Se₂₉", "nominal_atomic_percent": {"Ge": 39.0, "Se": 29.0, "Te": 32.0}, "how_its_cells_were_made": "A learned potential (a NEP) cooled 6 melts of about 100 atoms (starting temperature 1200 K) at 0.7 K/ps, under 0.3 GPa, and another, PET-MAD, annealed them. VASP, in r²SCAN+rVV10 without spin, then relaxed each glass's atoms and volume at 0 K. The melts were cooled under a load, which was chosen to bring six trial glasses near their measured densities. So fast a quench leaves more disorder than a real glass has, and the composition may really crystallise or unmix.", "cell": "Number 5 of 6. One cell's values scatter about the glass's.", "atoms_in_the_cell": {"Ge": 39, "Se": 29, "Te": 32}, "structure": {"method": "A learned potential's quench, last relaxed in r²SCAN+rVV10 by our DFT code.", "cubic_cell_side_angstrom": 14.541, "positions_angstrom": {"Ge": [[6.85, 14.36, 11.34], [3.86, 8.57, 6.0], [10.22, 4.92, 12.62], [13.36, 13.43, 7.57], [3.84, 14.23, 4.58], [2.08, 5.95, 8.71], [9.23, 8.04, 10.54], [2.83, 7.12, 11.96], [2.21, 11.05, 11.55], [9.83, 7.02, 2.55], [0.76, 13.77, 10.57], [3.87, 1.51, 10.39], [10.81, 4.28, 9.05], [2.91, 10.8, 2.7], [3.83, 2.05, 1.64], [0.89, 6.68, 4.58], [9.54, 1.2, 1.26], [7.12, 7.01, 5.48], [5.46, 10.36, 3.24], [11.65, 11.24, 13.46], [6.66, 10.98, 6.61], [7.51, 3.61, 7.17], [9.25, 4.7, 0.36], [4.36, 9.6, 14.14], [11.34, 13.88, 4.13], [11.58, 8.21, 11.22], [9.32, 4.5, 4.26], [14.26, 4.09, 2.34], [11.13, 8.73, 0.9], [14.28, 5.16, 9.97], [0.18, 13.49, 4.4], [9.18, 14.49, 13.69], [7.28, 14.15, 8.71], [13.69, 11.28, 4.88], [8.11, 10.86, 9.73], [5.17, 3.57, 8.15], [2.16, 4.7, 0.14], [12.92, 4.42, 5.55], [9.89, 12.14, 6.96]], "Se": [[9.67, 10.29, 14.36], [3.74, 2.08, 3.99], [0.59, 3.89, 4.72], [0.92, 6.15, 1.51], [13.23, 0.38, 3.2], [3.23, 4.49, 7.13], [0.94, 12.74, 12.72], [3.92, 7.04, 9.87], [11.32, 4.71, 1.59], [7.68, 9.48, 11.59], [12.99, 13.85, 9.87], [4.5, 10.78, 12.08], [4.53, 7.27, 13.6], [11.26, 14.33, 6.58], [6.03, 11.71, 8.98], [12.17, 10.5, 11.2], [7.79, 13.2, 6.04], [6.24, 9.91, 0.91], [11.17, 2.99, 4.89], [8.34, 1.59, 12.23], [7.96, 2.98, 1.41], [9.24, 0.11, 3.38], [5.76, 7.84, 7.26], [2.25, 10.09, 0.48], [7.38, 2.94, 4.88], [13.48, 11.07, 7.23], [1.61, 5.08, 12.38], [8.14, 6.73, 0.78], [4.49, 14.52, 12.03]], "Te": [[5.93, 13.36, 3.08], [5.11, 14.51, 0.68], [0.9, 8.82, 11.86], [1.29, 1.76, 10.49], [8.37, 5.64, 10.93], [13.32, 10.18, 0.57], [7.45, 12.65, 13.32], [2.03, 13.36, 2.6], [4.6, 0.97, 7.91], [12.67, 6.89, 4.9], [13.3, 3.47, 7.98], [5.2, 3.67, 10.76], [4.68, 4.31, 0.59], [8.43, 8.81, 4.12], [1.51, 7.99, 7.07], [0.67, 9.55, 3.67], [11.73, 13.88, 13.31], [9.66, 12.93, 9.71], [9.02, 2.11, 8.56], [11.81, 3.31, 11.36], [9.26, 9.12, 8.14], [5.75, 5.28, 4.12], [3.95, 11.2, 6.02], [12.62, 7.14, 9.08], [0.92, 0.09, 6.62], [4.08, 7.62, 3.56], [1.28, 2.27, 0.77], [11.97, 6.86, 13.44], [9.01, 5.78, 6.83], [11.27, 11.31, 3.89], [2.23, 12.17, 9.19], [11.82, 2.29, 0.58]]}}, "density": {"method": "The volume that VASP's r²SCAN+rVV10 gave after the learned potential's quench.", "known_error": "It was about 4% under the measured density in 32 chalcogenide glasses and films.", "g_per_cm3": 4.97}, "thermal_conductivity": {"method": "Calculated by the harmonic theory of Allen and Feldman, in r²SCAN+rVV10 without spin, by our plane-wave PAW DFT code. That relaxed the cell's atoms again at its volume, to 0.003 eV/Å, and found its force constants by perturbation theory, at 300 eV and Γ. They were interpolated to 4×4×4 wavevectors, with the long-ranged forces of the Born charges. A mode's diffusivity sums its couplings to the others by the heat flux, and we gave that sum's delta function a Gaussian's standard deviation of 0.35 meV, which is four spacings of the lower half of the modes. The modes have Bose–Einstein statistics, and the structure is frozen at every temperature. Anharmonicity, the long free paths of sound waves, any electrons' heat and a film's interfaces are left out.", "known_error": "It usually reads low, and it failed its check on changes. For about 35 chalcogenide glasses and films at room temperature, it gave a median of about 0.75 of the measured value, and 0.6 to 1.15 for eight in ten. Most bulk selenides read about 0.7, as did Ge₂Sb₂Te₅, the best-measured film, while one laboratory's films and two Te-rich glasses mostly read high. It followed the changes among bulk Ge–Ga–Se glasses, but among like tellurides it did worse than assuming none. Other temperatures are unchecked, and many such glasses soften or crystallise below 600 K.", "at_300_k_w_per_m_k": 0.154, "along_x_y_and_z_at_300_k_w_per_m_k": [0.141, 0.159, 0.161], "by_temperature_w_per_m_k": {"100 K": 0.141, "150 K": 0.148, "200 K": 0.151, "250 K": 0.153, "300 K": 0.154, "400 K": 0.154, "500 K": 0.155, "600 K": 0.155}}, "dielectric_response": {"method": "Perturbation theory in r²SCAN+rVV10 by our DFT code, on one shifted k-point, with the ions' part from the harmonic modes at Γ. One soft mode can dominate that part in a cell.", "known_error": "These weren't checked against measurements, and defect levels in a quenched cell's gap can inflate them. In 99 chalcogenide cells the electronic constant was a median 6% above that of a method in VASP, and the static one 9%. In this cell, the program warned that the k-points may be too few for this response.", "electronic_dielectric_constant": 12.2, "static_dielectric_constant": 21.2, "mean_born_charges_e": {"Ge": 2.21, "Se": -1.67, "Te": -1.19}}, "run_times": ["r²SCAN+rVV10 relaxation, perturbation theory with a field and Allen–Feldman sums in our DFT code (100 atoms): 1,461 s on 16 vCPUs (AMD EPYC)."]}